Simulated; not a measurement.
{"formula": "Mn2Sb", "space_group": "P4/nmm", "property": "relaxed structure and ground state", "method": {"name": "rVV10", "program": "VASP 6.6.1", "in_general": "The crystal is relaxed with density functional theory in VASP, a plane-wave PAW code, using rVV10, a nonlocal van der Waals functional, with spin. DFT starts from a learned potential's guess (PET-MAD or PET-OMat) where that lies near the starting structure, and from the starting structure too where the guess goes far. A few collinear magnetic orders are tried wherever a moment survives, and the relaxation keeps the starting symmetry unless such an order lowers it. All this is at 0 K, for perfectly ordered crystals, without zero-point energy, spin–orbit coupling or a Hubbard U. VASP gives the energies, forces and stresses, and our own optimiser moves the atoms and the cell, with the stress corrected for the finite cutoff.", "caveats": ["This functional's exchange is a GGA's, which makes a magnetic insulator's gap far too narrow, or closes it. In our test rev-vdW-DF2 gave NiCl₂ 1.0 eV, where HSE06 gave 4.2."]}, "notes": ["This functional's exchange is a GGA's, which makes a magnetic insulator's gap far too narrow, or closes it. In our test rev-vdW-DF2 gave NiCl₂ 1.0 eV, where HSE06 gave 4.2."], "values": {"volume_Å3_per_atom": 16.59, "density_g_per_cm3": 7.73, "formation_energy_eV_per_atom": 0.125, "band_gap_eV": 0.0, "magnetic_order": "ferrimagnetic", "net_spin_moment_μB_per_formula_unit": 1.65, "largest_atomic_spin_moment_μB": 3.16}, "structure": {"origin_choice": 2, "cell": {"a": 3.953, "c": 6.369}, "sites": [["Mn", "2a", 0.75, 0.25, 0], ["Mn", "2c", 0.25, 0.25, 0.2616], ["Sb", "2c", 0.25, 0.25, 0.7009]], "relaxed_in": "rVV10", "starting_structure": "a measured one from the Crystallography Open Database", "before_relaxation": {"space_group": "P4/nmm", "origin_choice": 2, "cell": {"a": 4.078, "c": 6.557}, "sites": [["Mn", "2a", 0.75, 0.25, 0], ["Mn", "2c", 0.25, 0.25, 0.2897], ["Sb", "2c", 0.25, 0.25, 0.7207]]}}, "measured": ["Measured at an unlisted temperature: a = 4.078 Å and c = 6.557 Å (Zeitschrift für Kristallographie 171, 23, 1985; COD 9008320). The relaxed volume is 8.7% smaller. In the measured cell, the relaxed fractional coordinates put every atom within 0.19 Å of its measured place."], "notes_on_the_results": {"notes": ["Relaxed Mn₂Sb: space group P4/nmm, 6 atoms in the primitive cell, 16.59 Å³ per atom, 7.73 g/cm³", "Neighbours: Mn1 has 8 Mn (4 at 2.59 and 4 at 2.80 Å) and 4 Sb at 2.75 Å [cuboctahedron]. Mn2 has 4 Mn at 2.59 Å and 5 Sb (1 at 2.80 and 4 at 2.81 Å). Sb has 9 Mn (4 at 2.75, 1 at 2.80 and 4 at 2.81 Å). The shortest Sb–Sb distance is 3.79 Å.", "Formation energy: 0.125 eV per atom, from antiferromagnetic γ-Mn (space group I4/mmm, not its usual form) and rhombohedral Sb (space group R-3m).", "Magnetism: ferrimagnetic, with a net moment of 1.65 μB per formula unit (μ₀M = 0.385 T). Spins are opposed in all of the Mn1–Mn2 pairs at 2.59 Å and in none of the Mn1–Mn1 pairs at 2.80 Å. The moments within atomic spheres, whose radii are about 0.4 of each atom's shortest bond and so grow with it, are Mn1 −1.65, Mn2 3.16 μB.", "This is the lowest state found from 25 collinear starts. On one structure close to the final one, rougher runs with fewer k-points give the states these energies in meV per Mn, by the share of pairs that are opposed: this order (all of Mn1–Mn2 at 2.59 Å, none of Mn2–Mn2 at 3.95 Å and none at 4.13 Å), −140; all of Mn1–Mn2 at 2.59 Å, none of Mn2–Mn2 at 3.95 Å and all at 4.13 Å, −122; half of Mn1–Mn2 at 2.59 Å, none of Mn2–Mn2 at 3.95 Å and all at 4.13 Å (0.8 to 3.0 μB on Mn), −65; parallel, 0. With each relaxed and with the full k-points, this state lies 130 meV per Mn below parallel spins. The list leaves out further states, from −47 up.", "Band gap (rVV10): none, so it is a metal. The density of states at the Fermi level, averaged over about 0.1 eV, is 0.86 per eV per atom. Its spin polarisation is 15%, in favour of the majority spin."]}, "run_times": {"this_calculation": ["VASP, rVV10 single point, 29 runs (spin-polarised): from 53 s (6 atoms, 192 k-points, light settings) to 18 min (6 atoms, 256 k-points, light settings) on 16 vCPUs, summing to 1.9 h.", "The learned potential PET-OMat, finite-difference Hessian to precondition DFT's relaxation, 7 runs (6 atoms): 7 to 13 s each on 4 vCPUs (AMD EPYC), summing to 73 s.", "VASP, rVV10 relaxation, 7 runs (6 atoms): from 2.9 min (216 k-points, 4 steps) to 25 min (192 k-points, spin-polarised, 10 steps) on 16 vCPUs, summing to 69 min.", "VASP, rVV10 single point with band energies (6 atoms, 490 k-points, bands at 144 k-points, spin-polarised): 5.6 min on 16 vCPUs (AMD EPYC).", "Together these used 50 vCPU-hours."]}}